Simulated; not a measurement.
{"formula": "Bi2Te3", "space_group": "R-3m", "property": "relaxed structure and ground state", "method": {"name": "optB88-vdW", "program": "VASP 6.6.1", "in_general": "The crystal is relaxed with density functional theory in VASP, a plane-wave PAW code, using optB88-vdW, a nonlocal van der Waals functional, with spin. DFT starts from a learned potential's guess (PET-MAD or PET-OMat) where that lies near the starting structure, and from the starting structure too where the guess goes far. A few collinear magnetic orders are tried wherever a moment survives, and the relaxation keeps the starting symmetry unless such an order lowers it. All this is at 0 K, for perfectly ordered crystals, without zero-point energy, spin–orbit coupling or a Hubbard U. VASP gives the energies, forces and stresses, and our own optimiser moves the atoms and the cell, with the stress corrected for the finite cutoff.", "caveats": ["Spin–orbit coupling, which is left out, may narrow or close this gap. In our tests on 266 insulators with bismuth, pooled over methods from PBE and r²SCAN to hybrids and G₀W₀, it took 0.45 eV off the gap in the median, and up to 1.7."]}, "structure": {"cell": {"a": 4.449, "c": 31.474}, "sites": [["Bi", "6c", 0, 0, 0.3988], ["Te", "3a", 0, 0, 0], ["Te", "6c", 0, 0, 0.213]], "relaxed_in": "optB88-vdW", "starting_structure": "a measured one from the Crystallography Open Database", "before_relaxation": {"space_group": "R-3m", "cell": {"a": 4.395, "c": 30.44}, "sites": [["Bi", "6c", 0, 0, 0.4005], ["Te", "3a", 0, 0, 0], ["Te", "6c", 0, 0, 0.2097]]}}, "values": {"volume_Å3_per_atom": 35.97, "density_g_per_cm3": 7.39, "formation_energy_eV_per_atom": -0.223, "band_gap_eV": 0.37, "least_direct_gap_eV": 0.37, "magnetic_order": "none"}, "measured": ["Measured at an unlisted temperature: a = 4.395 Å and c = 30.440 Å (Feutelais et al., Materials Research Bulletin, 1993; COD 9012064). The relaxed volume is 6.0% larger. In the measured cell, the relaxed fractional coordinates put every atom within 0.10 Å of its measured place."], "notes_on_the_results": {"notes": ["Relaxed Bi₂Te₃: space group R-3m, 5 atoms in the primitive cell, 35.97 Å³ per atom, 7.39 g/cm³", "Neighbours: Bi has 6 Te (3 at 3.10 and 3 at 3.29 Å) [BiTe₆ octahedron, angles 85 to 92°]. Te1 has 6 Bi at 3.29 Å. Te2 has 3 Bi at 3.10 Å.", "The strongest bonds, judged by their lengths, form layers, and the shortest contact between those is Te–Te at 3.89 Å.", "DFT ends in this structure both from the starting structure and from a learned potential's guess.", "Formation energy: −0.223 eV per atom, from rhombohedral Bi (space group R-3m) and trigonal Te (space group P3_121).", "Magnetism: no moments survive from a start with parallel spins.", "Band gap (optB88-vdW): 0.37 eV, direct, at Γ. Spin–orbit coupling, which is left out, may narrow or close this gap. In our tests on 266 insulators with bismuth, pooled over methods from PBE and r²SCAN to hybrids and G₀W₀, it took 0.45 eV off the gap in the median, and up to 1.7."]}, "run_times": {"this_calculation": ["VASP, optB88-vdW single point, 2 runs (5 atoms, spin-polarised, light settings): 29 s (49 k-points) and 32 s (32 k-points) on 16 vCPUs (AMD EPYC).", "The learned potential PET-OMat, finite-difference Hessian to precondition DFT's relaxation, 4 runs (5 atoms): 7 to 10 s each on 4 vCPUs, summing to 35 s.", "VASP, optB88-vdW relaxation, 4 runs (5 atoms, 4 steps): from 59 s (49 k-points) to 1.8 min (64 k-points) on 16 vCPUs, summing to 5.9 min.", "VASP, optB88-vdW single point with band energies (5 atoms, 121 k-points, bands at 142 k-points): 73 s on 16 vCPUs (AMD EPYC).", "Together these used 2.2 vCPU-hours."]}}